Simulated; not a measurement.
{"formula": "Ni4AlAs3", "space_group": "P-6m2", "property": "Bader charges", "method": {"name": "r²SCAN, with Bader's analysis of the density", "program": "our DFT code", "known_error": "In our tests on over 100 crystals, our DFT code's and VASP's mean charges of an element differed by 0.01 e in the median, and by about 0.3 e at most, in perchlorates, where our DFT code's match a calculation with all the electrons."}, "notes": ["Sites are numbered by element in the order of the structure's list, and are given only where an element's atoms differ by 0.05 e or more.", "A Bader charge is not an oxidation state: in a salt it's usually smaller, and in an alloy it also counts how the atoms share the space.", "Our own script averages the atoms' charges, and gives any maximum of the density on a bond between two like atoms of a non-metal or metalloid to those atoms.", "Electrons between the atoms, as in an electride, count as an atom's unless the density has a maximum there."], "structure": {"cell": {"a": 3.623, "c": 9.796}, "sites": [["Ni", "2g", 0, 0, 0.1267], ["Ni", "2g", 0, 0, 0.3744], ["Al", "1c", "1/3", "2/3", 0], ["As", "1d", "1/3", "2/3", 0.5], ["As", "2i", "2/3", "1/3", 0.2378]], "relaxed_in": "r²SCAN", "starting_structure": "a calculated one from the Materials Project"}, "values": {"mean_charges_e": {"Ni": -0.34, "Al": 1.89, "As": -0.18}, "charges_of_unlike_sites_e": {"Ni1": -0.83, "Ni2": 0.14}, "mean_basin_volumes_Å3": {"Ni": 13.1, "Al": 6.8, "As": 17.5}}, "ground_state": {"method": "r²SCAN", "program": "our DFT code", "energy_above_hull_meV_per_atom": 68, "magnetic_order": "none"}, "run_times": {"this_property": ["Our DFT code, r²SCAN single point with Bader charges (8 atoms, 980 k-points): 39 s on 4 vCPUs (Intel Xeon)."]}}